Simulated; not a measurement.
{"material": "amorphous SiO₂/largely crystalline HfO₂ with an oxide layer of 75% Nd and 25% Sr", "family": "dipole layers between amorphous silica and largely crystalline hafnia", "design": {"dopant": "Nd", "codopant": "Sr", "share": 25}, "added_cations_1e14_per_cm2": {"Nd": 5.44, "Sr": 1.81}, "method": "Learned potentials made this structure. NEP89 quenched the two films, and PET-MAD relaxed them, and then, with every mass set to 25 u, melted the middle of the stack at 5000 K, held it at 3200 K for 4.5 ps, cooled it to 1400 K in 9 ps and then to 100 K, and relaxed it. r²SCAN in our DFT code at 500 eV (PAW, Γ point, dipole correction) then relaxed it for up to 12 steps, towards 0.12 eV/Å. Atoms tagged 0 stayed where the potentials put them, and those tagged 2 moved as one body. The undoped stacks' and crystalline oxides' values were calculated beforehand in our DFT code, with the same PAW files. A threshold shift is the vacuum step of a blank, which is the same stack with a layer of HfO₂, less this stack's. The learned potential is poor for open 4f shells, so it melted La in place of Nd, and only the DFT relaxation tells the two apart. There Nd is trivalent, with its 4f electrons held in the core, so their levels are left out of the gap.", "check_against_measurements": "This method missed its check: for six elements, differences between mean shifts were 0.32 V off, where 0.25 was allowed and predicting no change gives 0.44. That supports a large change's direction, and not its size. The other quantities are unchecked. No measured shift was compared for Nd. Measured with Sr alone, in other stacks: the most negative of five caps of unknown dose (Kirsch et al., Applied Physics Letters, 2008), whose shifts were 0.25 to 0.6 V in size (Sivasubramani et al., VLSI Symposium 2007).", "limits": "There is no silicon channel, gate metal or fixed charge, and the layer was put at the interface by hand. The potentials have no explicit long-range electrostatics. PET-MAD's energies favour large dipoles more than r²SCAN's do, so it probably exaggerates differences between layers. The slab's free faces can set its gap. The melt's height is fixed by an assumed volume for each oxide, which the added thickness mostly repeats.", "note": "This is one small glass. Its step scatters from glass to glass by 0.6 to 1.2 V, depending on the layer, so only the mean of many is a prediction. A state's shares are as our DFT code divides it among the atoms, and another division would give other shares.", "caution": "Some of these results are doubtful; see the notes after them.", "zero_of_the_shifts": "The blank only adds HfO₂ to HfO₂, which should shift nothing, yet its vacuum step lies 0.26 ± 0.05 V from that of the stack with no layer, for an unknown cause. So the zero of these shifts is unsure by about that much, and those from the blank were mostly more negative than the measured ones.", "threshold_shift_of_all_cells_V": {"mean": -0.916, "standard_error": 0.079, "cells": 127, "mean_from_the_stack_with_no_layer": -0.652}, "r2SCAN": {"vacuum_step_hafnia_less_silica_eV": -1.476, "slab_gap_eV": 3.815, "highest_filled_state_shares": {"O": 0.94, "Si": 0.0, "Hf": 0.01, "Nd": 0.04, "Sr": 0.0}, "lowest_empty_state_shares": {"O": 0.4, "Si": 0.0, "Hf": 0.6, "Nd": 0.0, "Sr": 0.0}, "threshold_shift_V": -0.15, "largest_force_left_eV_per_angstrom": 0.075, "dopants": {"Nd": {"effective_coordination_number": 5.62, "oxygen_bond_angstrom": 2.392, "share_of_its_oxygens_on_Si": 0.5, "share_of_its_oxygens_on_Hf": 0.46}, "Sr": {"effective_coordination_number": 4.96, "oxygen_bond_angstrom": 2.593, "share_of_its_oxygens_on_Si": 0.5, "share_of_its_oxygens_on_Hf": 0.5}}, "Si_O_Si_bridges": 42, "oxygens_on_one_Si": 12, "O_O_bonds": 0}, "structure_from_the_learned_potentials": {"cell_angstrom": [10.5, 10.5, 29.0], "elements": "O Si O O O O O O O O O O O Si Si Si O O Si Si O O O O Si Si O Si Si O Si O Si O O O O Si O Si Si O O O Si O O O O O Si O O O O O O O Si O Si O Si O O Si Si Si Si O O O O Hf O O O Hf O O O Hf O O Hf O O Hf Hf O O Hf O O O O Hf O O O O Hf Hf O Hf O Hf Hf O Hf O O O Hf O O Hf O O Hf O O O Hf Hf O Hf O O O O Hf Hf O O Hf O O O O O Hf O O O Nd Nd O O O O Sr Nd Nd O O O Nd O O O Nd Sr", "tags": "1001100011101111001100100000111001101100011111010110100111100001110011001211212221112211222111111221212222212112122211212211211122122112211122211111111111111111111", "positions_angstrom": [[7.354, 9.246, 11.524], [8.002, 7.991, 5.953], [7.133, 3.147, 7.324], [8.039, 6.415, 9.212], [1.309, 6.211, 10.57], [8.863, 3.274, 5.416], [6.727, 7.056, 5.566], [1.797, 2.548, 8.403], [9.111, 7.76, 12.889], [8.438, 4.26, 14.668], [3.138, 8.001, 9.789], [3.029, 1.208, 6.489], [9.873, 10.065, 12.028], [5.955, 9.948, 11.883], [9.513, 3.421, 11.538], [2.273, 4.307, 16.85], [7.755, 9.486, 5.291], [6.931, 1.698, 5.067], [5.053, 5.024, 11.482], [2.425, 0.726, 13.891], [6.109, 5.636, 7.699], [7.339, 0.576, 7.427], [10.14, 3.436, 10.05], [2.779, 5.827, 8.304], [5.842, 5.8, 6.112], [6.678, 1.872, 8.194], [9.803, 2.257, 7.872], [6.895, 0.259, 5.869], [4.477, 8.844, 9.372], [1.92, 3.863, 11.828], [1.168, 5.269, 11.904], [10.271, 7.116, 8.084], [10.006, 3.238, 6.553], [1.803, 0.512, 12.362], [4.858, 5.425, 13.029], [5.298, 10.439, 5.871], [6.23, 5.516, 10.504], [6.59, 2.427, 11.282], [10.113, 4.796, 6.999], [2.876, 5.554, 6.705], [8.895, 7.682, 8.742], [6.955, 2.031, 9.751], [7.91, 3.271, 11.741], [4.105, 0.38, 16.801], [8.906, 8.796, 11.67], [10.131, 2.126, 12.343], [8.03, 8.326, 7.538], [5.266, 3.374, 11.499], [1.516, 6.285, 6.12], [6.297, 1.063, 12.1], [0.358, 0.775, 11.696], [4.183, 9.732, 8.036], [4.944, 9.796, 10.597], [0.881, 2.665, 5.904], [4.234, 6.1, 5.981], [9.286, 8.484, 10.086], [3.585, 4.166, 15.928], [3.761, 5.579, 10.684], [2.718, 6.424, 9.793], [3.01, 3.944, 6.511], [10.464, 6.344, 6.66], [6.355, 4.455, 5.297], [4.367, 0.51, 7.074], [1.578, 6.043, 13.273], [0.472, 1.0, 10.082], [6.446, 6.325, 9.124], [2.219, 2.569, 6.823], [7.271, 3.165, 5.711], [0.345, 2.299, 9.122], [5.641, 7.735, 9.134], [9.401, 7.14, 5.654], [5.075, 1.674, 7.977], [2.26, 8.258, 18.435], [9.153, 10.164, 23.505], [5.493, 8.43, 18.398], [7.083, 8.867, 16.298], [5.653, 8.701, 22.112], [9.261, 4.166, 20.004], [2.153, 0.924, 21.925], [2.154, 3.449, 22.113], [7.404, 0.958, 23.881], [7.295, 7.51, 17.722], [3.797, 0.017, 20.019], [9.074, 8.392, 18.267], [7.402, 7.582, 22.402], [3.902, 6.209, 23.873], [5.769, 5.937, 17.949], [3.967, 1.438, 18.55], [2.154, 10.166, 23.506], [3.904, 9.016, 23.933], [9.151, 0.918, 21.922], [5.528, 9.459, 20.058], [8.742, 0.543, 18.97], [0.383, 0.028, 20.068], [0.803, 8.298, 16.206], [7.807, 5.469, 19.441], [7.372, 1.94, 18.387], [3.904, 0.958, 23.876], [2.154, 8.699, 22.114], [5.924, 0.63, 18.93], [5.654, 6.175, 21.92], [2.288, 4.188, 19.88], [3.903, 2.334, 22.406], [9.153, 3.444, 22.117], [5.653, 4.918, 23.502], [7.4, 3.768, 23.932], [3.902, 7.585, 22.403], [0.182, 1.423, 18.576], [7.402, 9.016, 23.928], [3.996, 7.0, 18.401], [3.936, 7.989, 20.328], [0.405, 3.765, 23.932], [7.396, 3.006, 20.276], [5.654, 10.167, 23.505], [9.155, 8.695, 22.114], [0.401, 6.206, 23.882], [9.233, 9.332, 20.015], [4.034, 5.304, 19.856], [9.157, 6.168, 21.921], [2.07, 9.464, 20.014], [2.148, 6.173, 21.923], [3.904, 3.768, 23.931], [2.485, 5.546, 17.95], [2.535, 9.396, 16.634], [0.403, 7.579, 22.407], [8.229, 0.463, 14.557], [5.942, 4.604, 19.684], [0.363, 8.033, 20.313], [0.404, 9.015, 23.933], [7.403, 6.209, 23.873], [3.635, 2.659, 20.254], [2.153, 4.917, 23.505], [7.402, 2.331, 22.407], [0.456, 5.185, 19.687], [2.049, 0.376, 18.293], [0.404, 2.33, 22.406], [5.653, 3.45, 22.111], [7.368, 8.499, 20.33], [9.252, 3.061, 18.312], [0.48, 2.725, 20.289], [5.656, 0.924, 21.924], [9.153, 4.916, 23.505], [0.401, 0.956, 23.877], [7.153, 2.102, 16.447], [10.285, 0.797, 16.726], [3.168, 3.572, 13.662], [5.933, 0.226, 15.144], [2.478, 9.773, 14.618], [0.86, 4.641, 16.136], [3.74, 7.818, 16.407], [8.525, 6.496, 16.514], [6.347, 4.402, 16.012], [9.527, 2.314, 15.054], [0.292, 6.751, 17.906], [1.494, 1.887, 14.548], [3.926, 1.369, 13.843], [2.204, 3.073, 18.034], [9.732, 6.0, 14.389], [5.574, 3.185, 18.344], [5.322, 9.341, 13.228], [10.036, 4.847, 12.154], [9.278, 9.381, 15.683], [3.589, 7.582, 13.829]]}, "structure_after_r2SCAN": {"cell_angstrom": [10.5, 10.5, 29.0], "elements": "O Si O O O O O O O O O O O Si Si Si O O Si Si O O O O Si Si O Si Si O Si O Si O O O O Si O Si Si O O O Si O O O O O Si O O O O O O O Si O Si O Si O O Si Si Si Si O O O O Hf O O O Hf O O O Hf O O Hf O O Hf Hf O O Hf O O O O Hf O O O O Hf Hf O Hf O Hf Hf O Hf O O O Hf O O Hf O O Hf O O O Hf Hf O Hf O O O O Hf Hf O O Hf O O O O O Hf O O O Nd Nd O O O O Sr Nd Nd O O O Nd O O O Nd Sr", "tags": "1001100011101111001100100000111001101100011111010110100111100001110011001211212221112211222111111221212222212112122211212211211122122112211122211111111111111111111", "positions_angstrom": [[7.358, 9.322, 11.462], [8.002, 7.991, 5.953], [7.133, 3.147, 7.324], [8.04, 6.413, 9.205], [1.263, 6.256, 10.485], [8.863, 3.274, 5.416], [6.727, 7.056, 5.566], [1.797, 2.548, 8.403], [9.059, 7.896, 12.956], [8.359, 4.259, 14.445], [3.135, 8.025, 9.774], [3.029, 1.208, 6.489], [9.909, 10.09, 12.013], [5.94, 9.984, 11.828], [9.42, 3.479, 11.455], [2.046, 4.536, 16.549], [7.755, 9.486, 5.291], [6.931, 1.698, 5.067], [5.049, 5.034, 11.461], [2.385, 0.85, 13.692], [6.109, 5.636, 7.699], [7.339, 0.576, 7.427], [10.07, 3.478, 9.982], [2.779, 5.827, 8.304], [5.842, 5.8, 6.112], [6.678, 1.872, 8.194], [9.803, 2.257, 7.872], [6.895, 0.259, 5.869], [4.48, 8.853, 9.356], [1.795, 3.847, 11.623], [1.088, 5.264, 11.772], [10.271, 7.116, 8.084], [10.006, 3.238, 6.553], [1.809, 0.673, 12.153], [4.912, 5.334, 13.042], [5.298, 10.439, 5.871], [6.21, 5.556, 10.497], [6.529, 2.444, 11.231], [10.113, 4.796, 6.999], [2.876, 5.554, 6.705], [8.895, 7.682, 8.742], [6.969, 1.996, 9.742], [7.821, 3.333, 11.678], [3.92, 0.517, 16.492], [8.896, 8.857, 11.663], [10.02, 2.163, 12.248], [8.03, 8.326, 7.538], [5.19, 3.383, 11.371], [1.516, 6.285, 6.12], [6.226, 1.102, 12.072], [0.312, 0.838, 11.604], [4.183, 9.732, 8.036], [4.948, 9.838, 10.541], [0.881, 2.665, 5.904], [4.234, 6.1, 5.981], [9.287, 8.465, 10.104], [3.315, 4.413, 15.58], [3.726, 5.668, 10.77], [2.706, 6.455, 9.78], [3.01, 3.944, 6.511], [10.464, 6.344, 6.66], [6.355, 4.455, 5.297], [4.367, 0.51, 7.074], [1.539, 5.964, 13.164], [0.368, 1.008, 9.999], [6.446, 6.344, 9.11], [2.219, 2.569, 6.823], [7.271, 3.165, 5.711], [0.333, 2.339, 9.1], [5.645, 7.75, 9.115], [9.401, 7.14, 5.654], [5.075, 1.674, 7.977], [2.058, 8.438, 18.107], [8.953, 10.408, 23.131], [5.357, 8.554, 18.063], [6.88, 8.941, 15.974], [5.452, 8.945, 21.738], [9.071, 4.328, 19.589], [1.953, 1.168, 21.551], [1.953, 3.693, 21.739], [7.203, 1.202, 23.507], [7.142, 7.599, 17.395], [3.621, 0.212, 19.667], [8.889, 8.568, 17.914], [7.202, 7.826, 22.027], [3.701, 6.452, 23.499], [5.575, 6.073, 17.519], [3.785, 1.62, 18.194], [1.953, 10.41, 23.132], [3.704, 9.26, 23.559], [8.951, 1.162, 21.548], [5.344, 9.635, 19.678], [8.522, 0.725, 18.646], [0.18, 0.219, 19.721], [0.649, 8.403, 15.838], [7.636, 5.665, 18.988], [7.175, 2.103, 18.014], [3.703, 1.202, 23.502], [1.953, 8.943, 21.74], [5.744, 0.794, 18.561], [5.453, 6.419, 21.546], [2.09, 4.395, 19.526], [3.702, 2.577, 22.032], [8.952, 3.688, 21.743], [5.453, 5.161, 23.128], [7.2, 4.012, 23.558], [3.701, 7.828, 22.029], [-0.031, 1.564, 18.199], [7.202, 9.26, 23.554], [3.818, 7.188, 18.047], [3.738, 8.198, 19.962], [0.204, 4.009, 23.558], [7.191, 3.219, 19.885], [5.454, 10.411, 23.131], [8.954, 8.939, 21.74], [0.2, 6.45, 23.508], [9.033, 9.517, 19.643], [3.87, 5.493, 19.494], [8.956, 6.412, 21.547], [1.882, 9.682, 19.662], [1.947, 6.416, 21.549], [3.703, 4.011, 23.557], [2.28, 5.758, 17.647], [2.304, 9.562, 16.326], [0.202, 7.823, 22.033], [8.06, 0.479, 14.231], [5.742, 4.773, 19.236], [0.173, 8.227, 19.94], [0.203, 9.259, 23.559], [7.202, 6.453, 23.499], [3.447, 2.872, 19.886], [1.952, 5.16, 23.131], [7.202, 2.575, 22.033], [0.247, 5.369, 19.319], [1.858, 0.57, 17.96], [0.203, 2.574, 22.032], [5.452, 3.694, 21.737], [7.179, 8.679, 19.977], [9.059, 3.198, 17.908], [0.264, 2.919, 19.923], [5.455, 1.168, 21.55], [8.953, 5.16, 23.131], [0.2, 1.2, 23.503], [6.967, 2.173, 16.067], [10.08, 0.78, 16.416], [3.07, 3.63, 13.445], [5.796, 0.308, 14.949], [2.396, 9.86, 14.32], [0.608, 4.901, 15.92], [3.546, 7.987, 16.116], [8.49, 6.738, 16.147], [6.206, 4.513, 15.495], [9.314, 2.241, 14.763], [0.13, 7.001, 17.623], [1.428, 1.987, 14.358], [3.886, 1.488, 13.682], [1.99, 3.281, 17.683], [9.716, 5.964, 14.268], [5.37, 3.33, 17.929], [5.277, 9.347, 13.137], [9.947, 4.917, 12.036], [9.054, 9.293, 15.259], [3.471, 7.616, 13.68]]}, "notes_on_the_results": {"known_limit": "Where our DFT code holds a lanthanide's 4f shell in the core, it uses pslibrary's PAW files with an added f projector. That projector was set by agreement with VASP, so a repeat in VASP isn't wholly independent. "}, "run_times": ["melt and quench of 2 cells with the learned potential PET-MAD, 64 runs (163 atoms): 2,033 to 6,012 s each on 4 vCPUs (AMD EPYC, Intel Xeon).", "r²SCAN relaxation in our DFT code, 127 runs (163 atoms): 137 to 803 s each on 16 vCPUs (AMD EPYC, Intel Xeon).", "HSE06 single point in our DFT code, 4 runs (163 atoms): 498 to 912 s each on 16 vCPUs (AMD EPYC, Intel Xeon)."]}